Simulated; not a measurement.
{"formula": "Ba2PbNpO6", "space_group": "C2/m", "property": "magnetic ground state among collinear orders", "method": {"name": "r²SCAN", "program": "dft", "known_error": "On compounds of Ce, Yb and the actinides in our tests, it told rightly whether a magnet has a net moment or is an antiferromagnet in 29 of 41, and gave moments to 30 of 43 that have no magnetic order."}, "notes": ["The moments are spins alone, and a site's is that within a sphere whose radius is about 0.4 of its atom's shortest bond.", "A label such as O1 counts that element's sites, in the structure's order.", "The values with spin–orbit coupling rest on a further run, with no atom moved and the spins started along c. All the others leave it out. A small change in an actinide's spin doesn't show that the coupling matters little.", "A partly filled 5f shell has several states in r²SCAN, and a calculation can end in one that is up to 0.1 eV per atom above the lowest, with another gap and another ranking of the magnetic orders.", "The moments on neptunium are the spins alone, without the orbital moment, which opposes the spin and is usually as large or larger. The real moments on neptunium, and their order, may be quite different, or they may vanish.", "r²SCAN puts the filled 5f levels of neptunium too high and the empty ones too low, so the real gap may be much wider than r²SCAN's, as it was by 1.5 to 2 eV in our tests of three dioxides.", "With spin–orbit coupling a gap in r²SCAN is usually too narrow, so it needn't be nearer the real one than the gap without."], "caution": "Some of these results are doubtful; see the notes after them.", "values": {"magnetic_order": "antiferromagnetic", "kind_of_order_is_decided_in_this_method": true, "net_moment_μB_per_formula_unit": 0.0, "site_moments_μB": {"Np": [1.05, -1.05], "O1": [0.04, -0.04], "O2": [0.04, -0.04]}, "with_spin_orbit": {"sizes_of_spin_moments_μB": {"Np": 0.97}}, "without_it_on_the_same_k_points": {"sizes_of_spin_moments_μB": {"Np": 1.05}}, "list_of_orders": [{"order": "the ground state's order (spins opposed in none of the Np–Np pairs at 6.22 Å, all at 6.31 Å and all at 6.35 Å)", "energy_meV_per_magnetic_atom": -4.3}, {"order": "spins opposed in 2/3 of the Np–Np pairs at 6.22 Å, none at 6.31 Å and all at 6.35 Å", "energy_meV_per_magnetic_atom": -3.9}, {"order": "spins opposed in 2/3 of the Np–Np pairs at 6.22 Å, half at 6.31 Å and none at 6.35 Å", "energy_meV_per_magnetic_atom": -3.7}, {"order": "spins opposed in 2/3 of the Np–Np pairs at 6.22 Å, half at 6.31 Å and all at 6.35 Å", "energy_meV_per_magnetic_atom": -1.2}, {"order": "parallel spins", "energy_meV_per_magnetic_atom": 0}]}, "structure": {"cell": {"a": 10.768, "b": 6.217, "c": 6.346, "beta": 124.96}, "sites": [["Ba", "4i", 0.2484, 0, 0.736], ["Pb", "2a", 0, 0, 0], ["Np", "2d", 0, 0.5, 0.5], ["O", "4i", 0.2774, 0, 0.1821], ["O", "8j", 0.0554, 0.2679, 0.3321]], "relaxed_in": "r²SCAN", "starting_structure": "a calculated one from the Alexandria database"}, "ground_state": {"method": "r²SCAN", "program": "dft", "energy_above_hull_meV_per_atom": 24}, "notes_on_the_results": {"notes": ["By their coarse meshes of k-points, the list's energies can be several meV off.", "Spins are parallel out to 6.22 Å, and opposed in all of the Np–Np pairs at 6.31 Å and in all at 6.35 Å. The spins form alternating (001) layers, 5.2 Å apart. With its spins parallel, the net moment is 1.00 μB per formula unit, which counts the spin outside the spheres too.", "This is the lowest state found from seven collinear starts. The list's distances and energies, per Np, are from rougher runs with fewer k-points, on the structure relaxed from parallel spins. With the full k-points, and relaxed only where that promised a gain, this state lies 4.3 meV per Np below parallel spins. Relaxing this order promised next to no gain, so its structure is the one to which the parallel start relaxed. The list leaves out further states, from −1.2 up."]}}